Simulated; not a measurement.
{"formula": "YAgW2O8", "space_group": "P2/c", "property": "lattice thermal conductivity", "of": {"temperature_K": 600}, "method": {"name": "the phonons' Boltzmann equation with three-phonon, four-phonon and isotope scattering, and wave-like tunnelling between branches, on forces from r²SCAN", "program": "The DFT code, phono3py 4.13 and FourPhonon 1.3, with our own scripts for the force constants", "known_error": "In our tests near 300 K, some in PBEsol, crystals that were too anharmonic for this method or had imaginary modes came out at 0.3 to 4 times the measured value."}, "notes": ["The crystal is taken as perfectly ordered, and any mixing of its elements on one kind of site, as in a solid solution, would usually lower the conductivity, and greatly if their masses differ widely.", "An element's sites are numbered in the order in which the structure lists them.", "Wavevectors q are in the reciprocal axes of the conventional cell.", "The values leave out spin–orbit coupling.", "The remaining notes are on the crystal's structure and ground state.", "r²SCAN puts Cu's and Ag's filled d levels too high, so such a compound's gap is typically 0.8 to 1.5 eV too narrow, and can close."], "caution": "Some of these results are doubtful; see the notes after them.", "structure": {"cell": {"a": 5.175, "b": 5.803, "c": 11.096, "beta": 113.39}, "sites": [["Ag", "2e", 0, 0.2076, 0.25], ["Y", "2f", 0.5, 0.7809, 0.25], ["W", "4g", 0.2597, 0.3188, 0.0094], ["O", "4g", 0.1349, 0.3917, 0.5932], ["O", "4g", 0.2492, 0.1105, 0.1241], ["O", "4g", 0.2879, 0.1309, 0.8873], ["O", "4g", 0.3814, 0.432, 0.3862]], "relaxed_in": "r²SCAN", "starting_structure": "a calculated one from the Materials Project"}, "values": {"conductivity_W_per_m_K": null}, "ground_state": {"method": "r²SCAN", "program": "dft", "energy_above_hull_meV_per_atom": 24, "magnetic_order": "none"}, "notes_on_the_results": {"notes": ["The conductivity isn't settled, since at 600 K the calculated widths of its phonons are on average 14.8% of their frequencies, and we trust this perturbation theory only up to 8%. Without four-phonon scattering, whose calculated rates are unsure once they are so high, the mean width would be 9.1%. The fitted force constants give no imaginary phonon.", "The solution itself came to 0.96 W/(m K), as a mean over directions. That and the figures below may be far off, and count as no values. In our tests, crystals that were too anharmonic mostly came out at 0.4 to 0.9 times their measured conductivities, but CuI at 4 times. The force constants were fitted to the forces in 70 randomly displaced supercells, with Born charges found by perturbation theory with r²SCAN.", "By direction, the solution came to 1.07 W/(m K) along a, 0.77 along b and 1.06 along c, and its principal values are 0.77, 1.01 and 1.09. The lowest lies along b.", "The heat capacity is 2.99 MJ/(m³ K). In displacements as large as classical thermal motion's, the cubic forces are 21% of the harmonic ones. The strongest bonds set that figure, which says little of a loosely held atom. Over all the modes, most of which carry little heat, the phonons' widths are on average 14.8% of their frequencies, and would be 9.1% without four-phonon scattering. Four-phonon collisions make 32% of the scattering of those that carry the heat.", "Half of the heat is carried by phonons below 217 cm⁻¹, and nine tenths below 820, in a spectrum that reaches 909. Half is carried by free paths of over 0.47 nm, in modes that hold 5.6% of the heat capacity. Half is carried by phonons that are faster than 1.9 km/s, and half by those that live longer than 0.23 ps. These medians follow whichever modes still carry the heat, so more scattering can raise them.", "By frequency, in steps of 100 cm⁻¹ from zero, the shares of the heat are 38, 11, 9, 7, 4, 3, 6, 7 and 15%. By branch, counted from the lowest at each wavevector, the first 6 carry 6, 10, 6, 3, 5 and 1%, and the other 66 together 69%.", "These are the 8 modes with the largest shares of the heat on this mesh of 315 wavevectors, each with its number of equivalent wavevectors, its frequency, speed and lifetime, and their joint share: branch 3 at q = (0, 0, 1/5), ×2, 33 cm⁻¹, 4.8 km/s, 2.2 ps, 2.2%; branch 5 at q = (1/9, 1/7, 0), ×4, 54 cm⁻¹, 4.3 km/s, 1.1 ps, 1.8%; branch 2 at q = (1/9, 0, 0), ×2, 20 cm⁻¹, 2.6 km/s, 4.3 ps, 1.5%; branch 2 at q = (0, 1/7, 0), ×2, 22 cm⁻¹, 2.4 km/s, 2.6 ps, 0.9%; branch 1 at q = (0, 1/7, 1/5), ×4, 21 cm⁻¹, 2.5 km/s, 1.5 ps, 0.9%; branch 3 at q = (0, 1/7, 0), ×2, 33 cm⁻¹, 3.6 km/s, 0.95 ps, 0.7%; branch 2 at q = (0, 1/7, 1/5), ×4, 25 cm⁻¹, 2.2 km/s, 1.7 ps, 0.7%; branch 67 at q = (0, 1/7, 1/5), ×4, 822 cm⁻¹, 8.6 km/s, 0.21 ps, 0.7%. The modes nearest Γ also stand for the longer waves that the mesh misses, so their shares, and those of the lowest frequencies, depend on the mesh. The four-phonon rates are sampled at random, so the lifetime and share of a mode that is scattered mostly that way can be far off.", "It would be 24% higher without four-phonon scattering, the same with one isotope of each element, and the same by relaxation times, which treat every collision as resisting the flow. Tunnelling between modes gives 68% of it, or 0.65 W/(m K), which is left out of the shares of the heat above. In grains of 100 nm, whose walls scatter every phonon, it is 0.95 W/(m K), or 99% as much. That includes 0.65 W/(m K) of tunnelling, which was calculated again with the walls' scattering added to the modes' widths. Of the heat in those grains, tunnelling aside, half is carried below 225 cm⁻¹ and nine tenths below 820, and the lowest three branches carry 21%. With tunnelling, the conductivity within such a grain is 1.06 W/(m K) along a, 0.77 along b and 1.05 along c. Tunnelling isn't calculated again for the mean values without four-phonon scattering and with one isotope of each element, but is held at 0.65 W/(m K).", "By the fitted force constants, the lowest optical mode at Γ is 28 cm⁻¹, with 51% of its kinetic energy on W and 34% on O (17% on O4 and 11% on O3); and the lowest mode of the waves that double the cell, at q = (0, 0, 1/2), is 25 cm⁻¹, with 59% of its kinetic energy on W, 23% on O and 16% on Ag. Under 40 cm⁻¹ the fit can be off by tens of cm⁻¹, and can hide a weak instability. A mode can be low because its atoms are heavy, so these shares needn't show which atom is held most loosely.", "At 600 K its phonons are strongly damped. Heat then also shifts their frequencies, which is left out, and can change the value by a third or more.", "A separate calculation of its harmonic spectrum, by frozen waves, found no imaginary mode at its own wavevectors.", "The remaining notes are on the crystal's structure and ground state.", "The crystal lies 24 meV per atom above another structure of this formula, one from the Materials Project in space group C2/m."]}, "run_times": {"this_property": ["Drawing of randomly displaced supercells: 2 s on 4 vCPUs (Intel Xeon).", "r²SCAN single point, 58 runs: from 7 s (72 atoms, 4 k-points) to 37 s (120 atoms, 6 k-points) on 16 vCPUs, summing to 16 min.", "r²SCAN single point, 16 runs: from 15 s (72 atoms, 2 k-points) to 79 s (96 atoms, 2 k-points) on 4 vCPUs (Intel Xeon), summing to 9.1 min.", "r²SCAN DFPT permittivity and Born charges with their ground state (24 atoms, 48 k-points, further k-points of its own for the field's response): 52 s on 16 vCPUs (Intel Xeon).", "phono3py and FourPhonon, phonon Boltzmann transport with three-phonon scattering and randomly sampled four-phonon processes, after a fit of force constants to given forces (24 atoms, 315 three-phonon q-points): 11 min on 16 vCPUs (Intel Xeon).", "Together these used 8.1 vCPU-hours."]}}